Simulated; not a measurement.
{"formula": "V2O5", "space_group": "P1", "property": "refractive index and optical absorption", "method": {"name": "r²SCAN+rVV10 by independent particles, moved to HSE06's gap, without excitons, local fields, phonons or spin–orbit coupling", "program": "dft", "known_error": "In our tests on 54 crystals with direct gaps over 1.2 eV, it missed the refractive index measured below the gap by 3% on average, while Abbe numbers were about a quarter too high, and absorption near the edge was often only half the measured."}, "notes": ["Local fields would lower the index and the absorption most for light polarised perpendicular to its layers. In our tests on four layered semiconductors, that index less the one within the layers was 0.2 to 0.6 too high, so a large birefringence may be half the real one, and a small one many times too small or of the wrong sign.", "The onsets share the error of HSE06's gap. In our tests on 25 oxides of early transition metals to which it gave 2 to 4 eV, HSE06 missed the measured gap, mostly an edge of absorption, by 0.4 eV on average, and was usually too wide.", "Coordinates of k are in the reciprocal axes of the conventional cell.", "The remaining notes are on the crystal's structure and ground state.", "In our tests on thirteen oxides of pentavalent V, the gap in r²SCAN was from 13% narrower than the measured one to 30% wider, and more often wider."], "caution": "The crystal's structure or ground state is in some doubt; see the notes after the results.", "values": {"refractive_index_at_long_wavelengths": 2.21, "electronic_permittivity": 4.9, "refractive_index_at_589_nm": 2.32, "refractive_index_at_589_nm_by_polarisation": {"at 27° from a": 2.02, "at 25° from b": 2.37, "at 67° from c": 2.53}, "birefringence_at_long_wavelengths": 0.443, "birefringence_at_589_nm": 0.512, "abbe_number": 16, "onset_of_direct_absorption_at_1_per_μm_eV": 4.0, "onset_above_band_gap_eV": 0.22, "onset_of_direct_absorption_at_10_per_μm_eV": 4.09, "direct_absorption_at_589_nm_per_μm": 0, "efficiency_of_an_ideal_solar_cell_0.5_μm_thick_by_direct_absorption_percent": 0.0}, "measured": ["Measured on V2O5 (Pmmn): electronic permittivity 4.", "Measured on V2O5 (Pmmn): refractive index 2.42."], "structure": {"cell": {"a": 4.767, "b": 4.918, "c": 5.181, "alpha": 97.99, "beta": 113.46, "gamma": 116.41}, "sites": [["V", "1a", 0, 0, 0], ["V", "1a", 0.3587, 0.642, 0.4557], ["O", "1a", 0.0631, 0.3074, 0.4459], ["O", "1a", 0.1478, 0.8188, 0.2514], ["O", "1a", 0.3292, 0.3987, 0.1058], ["O", "1a", 0.5678, 0.9308, 0.852], ["O", "1a", 0.856, 0.7532, 0.651]], "relaxed_in": "r²SCAN+rVV10", "starting_structure": "a calculated one from the Open Quantum Materials Database"}, "ground_state": {"method": "r²SCAN+rVV10", "program": "dft", "energy_above_hull_meV_per_atom": 105, "magnetic_order": "none"}, "notes_on_the_results": {"notes": ["Every transition is moved up by 1.15 eV, which makes the least direct gap 3.96 eV, as in HSE06. The band gap in HSE06 is 3.78 eV, and without phonons nothing is absorbed between the two.", "The transition across r²SCAN+rVV10's least direct gap, at the zone-boundary point k = (−0.5, 0.5, 0.5), is weak: its Kane energy 2|p|²/m is 0.16 eV, as a mean over polarisations. No transition at that point up to 3.0 eV higher has a mean Kane energy of 1 eV.", "Some polarisation reaches 1 per μm at 3.97 eV, and at 4.11 eV all of them do, a spread of 0.14 eV. The first polarisation lies at 19° from b and the last at 34° from a, 87° apart.", "Up to 11 eV, the mean ε₂, smoothed by 0.1 eV, has peaks of 6.3 at 5.0 eV, 5.9 at 5.9 eV, 6.6 at 8.1 eV and 4.7 at 10.1 eV.", "The remaining notes are on the crystal's structure and ground state.", "The crystal lies 105 meV per atom above another structure of this formula, one from our own calculations in space group P4/n.", "Another structure of this formula, a measured one (COD 2020756) in space group Pmmn, lies 92 meV per atom below the crystal."]}, "run_times": {"this_property": ["HSE06 single point with band energies (7 atoms, 5×5×5 k-mesh, bands at 11 k-points): 16 s on 16 vCPUs (AMD EPYC).", "r²SCAN+rVV10 single point with independent-particle optics (7 atoms, 180 k-points, 59 bands, k·p interpolation between the k-points): 47 s on 4 vCPUs (AMD EPYC).", "r²SCAN+rVV10 single point with independent-particle optics (7 atoms, 180 k-points, 1 k-point for the optics, 22 empty bands): 36 s on 4 vCPUs (AMD EPYC).", "Together these used 9.8 vCPU-minutes."]}}